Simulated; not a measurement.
{"formula": "Mg2RuGe", "space_group": "P6_3/mmc", "property": "Bader charges", "method": {"name": "r²SCAN, with Bader's analysis of the density", "program": "our DFT code", "known_error": "In our tests on over 100 crystals, our DFT code's and VASP's mean charges of an element differed by 0.01 e in the median, and by about 0.3 e at most, in perchlorates, where our DFT code's match a calculation with all the electrons."}, "notes": ["A Bader charge is not an oxidation state: in a salt it's usually smaller, and in an alloy it also counts how the atoms share the space.", "Our own script averages the atoms' charges, and gives any maximum of the density on a bond between two like atoms of a non-metal or metalloid to those atoms.", "Electrons between the atoms, as in an electride, count as an atom's unless the density has a maximum there."], "structure": {"cell": {"a": 4.255, "c": 8.897}, "sites": [["Mg", "4f", "1/3", "2/3", 0.5822], ["Ru", "2c", "1/3", "2/3", 0.25], ["Ge", "2b", 0, 0, 0.25]], "relaxed_in": "r²SCAN", "starting_structure": "a calculated one from the Alexandria database"}, "values": {"mean_charges_e": {"Mg": 1.51, "Ru": -2.4, "Ge": -0.62}, "mean_basin_volumes_Å3": {"Mg": 6.7, "Ru": 33.6, "Ge": 22.9}}, "ground_state": {"method": "r²SCAN", "program": "our DFT code", "energy_above_hull_meV_per_atom": 46, "magnetic_order": "none"}, "run_times": {"this_property": ["Our DFT code, r²SCAN single point with Bader charges (8 atoms, 864 k-points): 16 s on 4 vCPUs (AMD EPYC)."]}}